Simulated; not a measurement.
{"formula": "Ba7BiTe5", "space_group": "Cmcm", "property": "orbital make-up of the electronic states", "method": {"name": "r²SCAN+rVV10, with Löwdin's projections of the states", "program": "our DFT code", "known_error": "In our tests on 61 crystals, our DFT code and VASP agreed within 0.05 eV on a centre and 1 point on a share nine times in ten, but another choice of orbitals often changes a share by 10 to 60% of itself, and typically moves a centre by 0.1 eV, or by 0.3 for an early metal's d and 0.7 for a metal's p."}, "notes": ["Our DFT code projects the states on free atoms' orbitals, made orthogonal by Löwdin's method, and our own script averages over energy, so counts and shares are approximate.", "A shell's centre is the mean energy of the middle 80% of its filled states, over all its element's atoms, and its marks are the means around their 10% and 90% points. Its count includes its share of the bonds, so a formally empty shell has one too.", "Energies are from the Fermi level, and states are counted down to −17 eV. A shell may have gaps between its marks, so its centre is a mean and needn't be a level. Weight in a distant band can pull a mark far out, and the centre too.", "Densities of states are of both spins, and are converged to about 5%, except beside narrow peaks and in dips. Those at the Fermi level are averaged over about 0.1 eV, so beside a steep edge they take in its tail.", "The rest of the states lies in shells that aren't named, such as most elements' outer s, or in no orbital, as between the atoms. Most metals' empty p shells aren't projected on, so their neighbours' counts and shares take in part of that weight.", "The empty d shell of Ba is projected on for the shares, and not for the counts.", "The d shell of Ba is wide enough to take in part of the neighbours' states, so its weight at the Fermi level can be too high.", "These states are calculated without spin–orbit coupling, which would split Ba 5p, Bi 6p and Te 5p.", "The remaining notes are on the crystal's structure and ground state.", "r²SCAN+rVV10 can give a metal moments that are too large, or that the real one lacks, and can choose the wrong order."], "caution": "The crystal's structure or ground state is in some doubt; see the notes after the results.", "structure": {"cell": {"a": 4.962, "b": 16.176, "c": 29.049}, "sites": [["Ba", "4c", 0, 0.4565, 0.25], ["Ba", "8f", 0, 0.0892, 0.6108], ["Ba", "8f", 0, 0.186, 0.1815], ["Ba", "8f", 0, 0.3631, 0.5356], ["Bi", "4c", 0, 0.7986, 0.25], ["Te", "4a", 0, 0, 0], ["Te", "8f", 0, 0.2743, 0.074], ["Te", "8f", 0, 0.4522, 0.6433]], "relaxed_in": "r²SCAN+rVV10", "starting_structure": "a calculated one from the Alexandria database"}, "values": {"filled_shells": {"Ba 5p": {"electrons_per_atom": 6.0, "centre_eV": -14.59, "lower_mark_eV": -14.9, "upper_mark_eV": -14.2}, "Bi 6s": {"electrons_per_atom": 1.9, "centre_eV": -10.18, "lower_mark_eV": -10.3, "upper_mark_eV": -10.1}, "Bi 6p": {"electrons_per_atom": 4.9, "centre_eV": -1.65, "lower_mark_eV": -2.2, "upper_mark_eV": -1.3}, "Te 5s": {"electrons_per_atom": 1.9, "centre_eV": -11.4, "lower_mark_eV": -12.5, "upper_mark_eV": -11.2}, "Te 5p": {"electrons_per_atom": 5.4, "centre_eV": -3.11, "lower_mark_eV": -3.8, "upper_mark_eV": -2.6}}, "states_at_the_fermi_level_per_eV_per_atom": 0.17, "mean_states_per_eV_per_atom_in_ranges_from_the_fermi_level": {"−1.5 to 0 eV": 0.11, "−0.3 to 0 eV": 0.25, "0 to 0.3 eV": 0.22, "0 to 1.5 eV": 0.56}, "shares_at_the_fermi_level_percent": {"Ba 5d": 81, "Te 5p": 3, "Bi 6p": 3, "the rest": 13}, "states_at_the_fermi_level_per_eV_per_atom_of_its_element": {"Ba 5d": 0.26, "Bi 6s": 0.005, "Bi 6p": 0.062, "Te 5s": 0.002, "Te 5p": 0.013}}, "ground_state": {"method": "r²SCAN+rVV10", "program": "our DFT code", "energy_above_hull_meV_per_atom": 40, "magnetic_order": "ferromagnetic", "kind_of_order_is_decided_in_this_method": false}, "notes_on_the_results": {"notes": ["Within 1.5 eV of the Fermi level the density of states, per eV and atom and averaged over about 0.1 eV, is highest (0.84) at +0.90 eV. Unaveraged, it is under 0.002, as in a gap or a very light band, from about −0.98 to −0.33 eV.", "The remaining notes are on the crystal's structure and ground state.", "The magnetic order is undecided, since a rougher run with opposed spins, which are slight within the atomic spheres, ended near or below parallel spins and wasn't followed up.", "The ground state's bands, in r²SCAN+rVV10, touch or overlap only slightly, and that functional can close a real gap."]}, "run_times": {"this_property": ["Our DFT code, r²SCAN+rVV10 single point with density of states, 2 runs (26 atoms, 192 k-points, 588-point k-mesh for the density of states, spin-polarised): 17 to 18 min each on 16 vCPUs (Intel Xeon).", "Of these, the runs added for the analysis of the shells (methods run: r²SCAN+rVV10) used 4.5 vCPU-hours.", "Of these, the runs added for the analysis of the Fermi level (methods run: r²SCAN+rVV10) used 4.9 vCPU-hours.", "A calculation may also rest on runs that weren't added for it."]}}